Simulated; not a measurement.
{"formula": "Zr5Te8", "space_group": "C2/m", "property": "surface energy and work function", "of": {"face": "(2 0 -1)", "termination": "half a plane of Zr, with 4 Te at 1.60 Å beneath it as cut"}, "method": {"name": "r²SCAN+rVV10 on a slab", "program": "dft", "known_error": "In our r²SCAN tests, work functions were 0.2 eV too low on average and up to 0.7 (37 faces of 16 crystals), and five elements' mean surface energies within 21% of measurement; compounds' are untested."}, "notes": ["The surface stress is rough: in our test on one face of a metal, it went from 0.8 to 1.9 N/m with the mesh and the thickness.", "The cut leaves half of one plane on each side, and a face that ends in a whole plane can have very different values.", "The cut breaks 5.3 Zr–Te (2.89 Å) and 1.8 Zr–Zr (3.28 Å) bonds per nm², for the two new faces together.", "The slab is bare and stoichiometric. A learned potential (PET-OMat) chose its cut and starting positions, from which r²SCAN+rVV10 relaxed it. A reconstruction may have been missed, and no other thickness was tried.", "The values leave out spin–orbit coupling."], "structure": {"cell": {"a": 13.466, "b": 8.057, "c": 9.659, "beta": 133.83}, "sites": [["Zr", "2a", 0, 0, 0], ["Zr", "4h", 0, 0.2675, 0.5], ["Zr", "4i", 0.2503, 0, 0.0132], ["Te", "4i", 0.0475, 0, 0.3413], ["Te", "4i", 0.4513, 0, 0.6706], ["Te", "8j", 0.2037, 0.2603, 0.1726]], "relaxed_in": "r²SCAN+rVV10", "starting_structure": "a guess, made by putting other elements into another crystal's structure, and relaxing or resizing it with learned potentials", "slab": {"atoms": 52, "thickness_A": 13.5, "surface_cell": {"a": 8.05, "b": 13.95, "gamma": 90.1}}}, "values": {"surface_energy_J_per_m2": 0.6, "work_function_eV": 3.79, "tensile_surface_stress_averaged_over_directions_N_per_m": -0.1, "outer_atoms_move_out_from_slab_middle_A": {"Zr": -0.48}}, "ground_state": {"method": "r²SCAN+rVV10", "program": "dft", "energy_above_hull_meV_per_atom": 0, "magnetic_order": "none"}, "notes_on_the_results": {"notes": ["Another cut of this face gives 0.64 J/m², as the mean of its two sides."]}, "run_times": {"this_property": ["The learned potential PET-OMat, first guess at the structure, which DFT may not use (13 atoms): 10 s on 4 vCPUs (AMD EPYC).", "The learned potential PET-OMat, screening and relaxations of candidate slabs, 3 runs (at most 112 atoms): from 90 s (1 face) to 6.2 min (14 faces) on 16 vCPUs (AMD EPYC), summing to 9.8 min.", "r²SCAN+rVV10 relaxation in a fixed cell, 5 runs (cell with vacuum): from 41 s (26 atoms, 25 k-points, 5 steps) to 1.9 min (52 atoms, 15 k-points, 5 steps) on 16 vCPUs (AMD EPYC), summing to 5.0 min.", "r²SCAN+rVV10 single point, 9 runs: from 20 s (13 atoms, 490 k-points) to 94 s (52 atoms, 28 k-points, cell with vacuum) on 16 vCPUs (AMD EPYC), summing to 7.2 min.", "Together these used 5.9 vCPU-hours.", "These runs were for 5 cuts of its faces together."]}}